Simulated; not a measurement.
{"formula": "LaNiCuAl5", "space_group": "Imm2", "property": "optical response and colour of a metal", "method": {"name": "r²SCAN", "program": "dft", "known_error": "In our tests on 21 metals, its reflectance near 633 nm missed the measured one by 4 percentage points in the median, but by 19 to 28 in copper, TiN and AuAl₂, and in an earlier test by 38 in VN."}, "notes": ["The spectrum is that of independent particles, without local fields or spin–orbit coupling. The free electrons' damping isn't calculated, but taken as 0.1 eV. The transitions between bands are smeared by 0.1 eV, and their lifetimes, which would smooth peaks and dips, are left out.", "A reflectance is a flat surface's at normal incidence, and the colour is that of its mirror reflection in daylight. They and ε are means over polarisations. The film is free-standing and has that mean ε, and the sunlight is AM1.5G. The sphere is far smaller than the wavelength, and a value for a range is a mean over photon energy.", "r²SCAN misplaces the f levels of La, so the transitions from or to them are unreliable.", "The lowest plasmon is taken as the first energy at which ε₁ rises through zero with an ε₂ under 2, or under 5 if that zero is sharp. The strongest peak of energy loss can lie far higher. Over 8 eV ε₁ often grazes zero, so the plasmon can be many eV wide, and another zero could have counted. Its energy hasn't been tested against measurement."], "values": {"unscreened_plasma_energy_of_free_electrons_eV": 4.62, "least_unscreened_plasma_energy_over_polarisations_eV": 4.3, "polarisation_of_plasmon_and_onset": "along a", "lowest_plasmon_eV": 14.55, "interband_onset_eV": null, "reflectance_percent": {"450 nm": 59, "550 nm": 62, "633 nm": 60, "650 nm": 60}, "permittivity_at_633_nm": {"ε1": 1.2, "ε2": 32}, "interband_ε2": {"0.5 eV": 31, "0.75 eV": 22, "1 eV": 23, "1.25 eV": 23, "1.5 eV": 28, "2 eV": 31, "3 eV": 17, "5 eV": 8.1}, "colour_CIELAB": {"L*": 82, "a*": -1, "b*": 2, "C*": 2}, "sunlight_absorbed_by_an_opaque_piece_percent": 41, "daylight_through_a_10_nm_film_percent": 15, "width_of_hyperbolic_range_eV": 0.0, "absorption_of_a_small_sphere_in_water_um2_per_um3": {"400 to 700 nm": 12, "700 to 1350 nm": 4.4}, "mean_interband_ε2_from_800_to_2500_nm": 24}, "structure": {"cell": {"a": 4.028, "b": 7.092, "c": 9.655}, "sites": [["La", "2a", 0, 0, 0], ["Ni", "2b", 0, 0.5, 0.2378], ["Cu", "2b", 0, 0.5, 0.7583], ["Al", "2b", 0, 0.5, 0.0018], ["Al", "4d", 0, 0.1836, 0.659], ["Al", "4d", 0, 0.1924, 0.3446]], "relaxed_in": "r²SCAN", "starting_structure": "a calculated one from the Open Quantum Materials Database"}, "ground_state": {"method": "r²SCAN", "program": "dft", "energy_above_hull_meV_per_atom": 0, "magnetic_order": "none"}, "notes_on_the_results": {"notes": ["The free electrons' plasma energy is 4.62 eV (5.0 along a, 4.3 along b and 4.5 along c). The plasmon is given for light polarised along a, where the crystal conducts best. That polarisation's ε₁ first rises through zero at 1.10 eV, but with an ε₂ of 18 that is too damped to count as a plasmon. The lowest zero that is sharp, or has little loss, is the plasmon at 14.55 eV.", "Up to 8 eV, the mean ε₂ of the transitions between bands has a local peak of 33 at 1.8 eV. For light polarised along a, the ε₂ of the transitions between bands is already over 1 at 0.3 eV, the lowest energy that is looked at, so no onset is given. A clear window, in which it stays under 1 just above the plasmon, is looked for only where the plasmon lies under 5 eV.", "At 633 nm, by axis, ε is 3.1 + 29i along a, 0.69 + 32i along b and −0.22 + 36i along c. Depending on the polarisation, it reflects 58% along a, 61% along b and 63% along c, a contrast of 5 points.", "The absorption of a small sphere of it in water has no strong, clear peak between 0.5 and 5 eV, but rises to 63 μm² per μm³ by 5 eV. The sphere's plasmon needs ε₁ near −3.5 and a small ε₂.", "From 0.78 eV to 1.09 eV, ε₁ is negative for one polarisation and positive for another, and that is the widest of several such stretches. But to count as hyperbolic it has to be larger in size than ε₂ in both, and no such range is 0.05 eV wide. Within that stretch it comes nearest at 0.99 eV, where ε is −6.8 + 19i along a, 7.8 + 22i along b and 1.2 + 35i along c."]}, "run_times": {"this_property": ["r²SCAN single point with independent-particle optics (8 atoms, 432 k-points, 59 empty bands, k·p interpolation between the k-points): 16 min on 4 vCPUs (AMD EPYC)."]}}